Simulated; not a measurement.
{"formula": "In4CrBr7", "space_group": "C2/m", "property": "orbital make-up of the electronic states", "method": {"name": "r²SCAN+U+rVV10 (U = 1 eV on Cr), with Löwdin's projections of the states", "program": "our DFT code", "known_error": "In our tests on eleven compounds of Cr to Ni, VASP's U, which acts on other orbitals than our DFT code's, gave the d states 1 to 9 points more of the valence edge, in one made the lowest empty state another band's, and moved the d states' centre up by up to 0.4 eV and the anion's p down by up to 0.6 in the five where those were compared, while another choice of orbitals often changes a share by 10 to 60% of itself."}, "notes": ["Our DFT code projects the states on free atoms' orbitals, made orthogonal by Löwdin's method, and our own script averages over energy, so counts and shares are approximate.", "A shell's centre is the mean energy of the middle 80% of its filled states, over all its element's atoms, and its marks are the means around their 10% and 90% points. Its count includes its share of the bonds, so a formally empty shell has one too.", "Energies are from the Fermi level, and states are counted down to −17 eV. A shell may have gaps between its marks, so its centre is a mean and needn't be a level. Weight in a distant band can pull a mark far out, and the centre too.", "The U lowers the filled states of the shell that it acts on and raises the empty ones, so these figures depend on its size.", "Densities of states are of both spins, and are converged to about 5%, except beside narrow peaks and in dips. Those at the Fermi level are averaged over about 0.1 eV, so beside a steep edge they take in its tail.", "The rest of the states lies in shells that aren't named, such as most elements' outer s, or in no orbital, as between the atoms. Most metals' empty p shells aren't projected on, so their neighbours' counts and shares take in part of that weight.", "These states are calculated without spin–orbit coupling, which would split Br 4p and In 5p.", "The remaining notes are on the crystal's structure and ground state.", "r²SCAN+U+rVV10 can choose the wrong magnetic order, or give one to a crystal that really has none."], "caution": "The crystal's structure or ground state is in some doubt; see the notes after the results.", "values": {"filled_shells": {"In 5s": {"electrons_per_atom": 1.8, "centre_eV": -3.35, "lower_mark_eV": -6.0, "upper_mark_eV": -0.6}, "In 5p": {"electrons_per_atom": 1.0, "centre_eV": null, "lower_mark_eV": null, "upper_mark_eV": -1.9}, "Cr 3d": {"electrons_per_atom": 4.6, "centre_eV": -3.19, "lower_mark_eV": -5.1, "upper_mark_eV": -1.5}, "Br 4p": {"electrons_per_atom": 5.3, "centre_eV": -3.34, "lower_mark_eV": -5.2, "upper_mark_eV": -1.8}}, "states_at_the_fermi_level_per_eV_per_atom": 0.26, "mean_states_per_eV_per_atom_in_ranges_from_the_fermi_level": {"−1.5 to 0 eV": 0.31, "−0.3 to 0 eV": 0.35, "0 to 0.3 eV": 0.16, "0 to 1.5 eV": 0.11}, "shares_at_the_fermi_level_percent": {"In 5s": 51, "Br 4p": 37, "Cr 3d": 7, "In 5p": 3, "the rest": 3}, "states_at_the_fermi_level_per_eV_per_atom_of_its_element": {"In 5s": 0.39, "In 5p": 0.023, "Cr 3d": 0.21, "Br 4p": 0.16}}, "structure": {"cell": {"a": 20.15, "b": 5.19, "c": 7.173, "beta": 106.26}, "sites": [["In", "4i", 0.3166, 0, 0.7792], ["In", "4i", 0.4253, 0, 0.3677], ["Cr", "2a", 0, 0, 0], ["Br", "2b", 0, 0.5, 0], ["Br", "4i", 0.0812, 0, 0.3419], ["Br", "4i", 0.1063, 0, 0.8722], ["Br", "4i", 0.2804, 0, 0.3246]], "relaxed_in": "r²SCAN+U+rVV10 (U = 1 eV on Cr)", "starting_structure": "a calculated one from the Alexandria database"}, "ground_state": {"method": "r²SCAN+U+rVV10", "program": "our DFT code", "energy_above_hull_meV_per_atom": 49, "magnetic_order": "ferromagnetic", "kind_of_order_is_decided_in_this_method": false}, "notes_on_the_results": {"notes": ["Part of In 5p lies far down, among the s bands, which pull its lower mark down to −15.6 eV, and can pull its centre too, which comes out at −5.17 eV, so neither is given as a value.", "Within 1.5 eV of the Fermi level the density of states, per eV and atom and averaged over about 0.1 eV, is highest (0.67) at −1.30 eV. It stays above half of that from −1.58 to −0.98 eV, which reaches beyond those 1.5 eV. Within 1.5 eV of the Fermi level it is lowest (0.000) at +1.35 eV.", "The remaining notes are on the crystal's structure and ground state.", "The magnetic order is undecided, since the lowest states are too close to rank with confidence.", "The electrons with a U may settle in several states, and this is the lowest that a search found in this cell.", "The crystal comes out as a metal with its U, which suits insulators: a U favours moments, and an order of charges or orbitals that would open a gap can be missed."]}, "run_times": {"this_property": ["Our DFT code, r²SCAN+U+rVV10 single point with density of states, 2 runs (12 atoms, 1,690-point k-mesh for the density of states, spin-polarised): 7.6 min (245 k-points) and 8.3 min (968 k-points) on 16 vCPUs (Intel Xeon)."]}}